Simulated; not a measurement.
{"formula": "Cs2CuBr4", "space_group": "Pnma", "property": "shifts of the vibrations at Γ with pressure", "method": {"name": "harmonic modes at Γ, from force constants by displacements in r²SCAN+rVV10, in cells with 2% less and more volume, with the shape and atoms relaxed, in the same magnetic order", "program": "The DFT code, with our own scripts for the modes and their slopes", "known_error": "We haven't tested a magnet's slopes against measurement, but in 14 insulators without moments, half of 62 measured slopes, all under 10 cm⁻¹ per GPa, were met within 0.4."}, "notes": ["A Grüneisen parameter is −d ln ν/d ln V, and a slope is that times the frequency over the bulk modulus, both at zero pressure and 0 K.", "Under 50 cm⁻¹ neither a Grüneisen parameter nor a slope counts as a value, since a small error in the forces can change them much.", "In our tests, two codes' Grüneisen parameters differed by up to 0.15 for lines above 170 cm⁻¹, and mostly by up to 0.4 for those from 90 to 150, and none under 90 was compared. For a line near 90 cm⁻¹ that pressure softens fast, they were −5.9 and −4.4.", "Polar modes are taken at their transverse frequencies.", "The magnetic order lowers the symmetry, and so splits some lines. Their means are given.", "The remaining notes are on the crystal's structure and ground state.", "Without a U, the gap in r²SCAN+rVV10 of a compound with moments on an open d shell can be several times too narrow.", "r²SCAN+rVV10 can choose the wrong magnetic order, or give one to a crystal that really has none."], "caution": "Some of these results are doubtful; see the notes after them.", "values": {"highest_mode_slope_cm-1_per_GPa": 7.7, "highest_mode_gruneisen_parameter": 0.49, "least_gruneisen_parameter_of_modes_from_50_cm-1": 0.2, "modes": [{"frequency_cm-1": 19, "symmetry": "Au", "allowed_in": "neither Raman nor infrared", "gruneisen_parameter": null, "slope_cm-1_per_GPa": null, "kinetic_energy_and_motion": "Cs 49%, Br 49%"}, {"frequency_cm-1": 21, "symmetry": "B1g", "allowed_in": "Raman", "gruneisen_parameter": null, "slope_cm-1_per_GPa": null, "kinetic_energy_and_motion": "Br 60%, Cs 27%; shifts CuBr₄ groups"}, {"frequency_cm-1": 21, "symmetry": "Au", "allowed_in": "neither Raman nor infrared", "gruneisen_parameter": null, "slope_cm-1_per_GPa": null, "kinetic_energy_and_motion": "Br 49%, Cs 44%"}, {"frequency_cm-1": 23, "symmetry": "B3g", "allowed_in": "Raman", "gruneisen_parameter": null, "slope_cm-1_per_GPa": null, "kinetic_energy_and_motion": "Br 65%, Cs 34%; turns CuBr₄ groups"}, {"frequency_cm-1": 23, "symmetry": "B1g", "allowed_in": "Raman", "gruneisen_parameter": null, "slope_cm-1_per_GPa": null, "kinetic_energy_and_motion": "Br 70%, Cs 30%; turns CuBr₄ groups"}, {"frequency_cm-1": 25, "symmetry": "B3g", "allowed_in": "Raman", "gruneisen_parameter": null, "slope_cm-1_per_GPa": null, "kinetic_energy_and_motion": "Br 72%, Cs 27%; turns CuBr₄ groups"}, {"frequency_cm-1": 26, "symmetry": "B1u", "allowed_in": "infrared", "gruneisen_parameter": null, "slope_cm-1_per_GPa": null, "kinetic_energy_and_motion": "Cs 45%, Br 44%"}, {"frequency_cm-1": 28, "symmetry": "B2u", "allowed_in": "infrared", "gruneisen_parameter": null, "slope_cm-1_per_GPa": null, "kinetic_energy_and_motion": "Br 97%; turns CuBr₄ groups"}, {"frequency_cm-1": 29, "symmetry": "Ag", "allowed_in": "Raman", "gruneisen_parameter": null, "slope_cm-1_per_GPa": null, "kinetic_energy_and_motion": "Br 53%, Cs 43%"}, {"frequency_cm-1": 29, "symmetry": "B3u", "allowed_in": "infrared", "gruneisen_parameter": null, "slope_cm-1_per_GPa": null, "kinetic_energy_and_motion": "Cs 51%, Br 48%"}, {"frequency_cm-1": 30, "symmetry": "B3g", "allowed_in": "Raman", "gruneisen_parameter": null, "slope_cm-1_per_GPa": null, "kinetic_energy_and_motion": "Br 65%, Cs 25%"}, {"frequency_cm-1": 33, "symmetry": "B2g", "allowed_in": "Raman", "gruneisen_parameter": null, "slope_cm-1_per_GPa": null, "kinetic_energy_and_motion": "Br 47%, Cs 44%"}, {"frequency_cm-1": 36, "symmetry": "B1g", "allowed_in": "Raman", "gruneisen_parameter": null, "slope_cm-1_per_GPa": null, "kinetic_energy_and_motion": "Cs 67%, Br 32%"}, {"frequency_cm-1": 36, "symmetry": "Ag", "allowed_in": "Raman", "gruneisen_parameter": null, "slope_cm-1_per_GPa": null, "kinetic_energy_and_motion": "Cs 47%, Br 45%"}, {"frequency_cm-1": 37, "symmetry": "B2u", "allowed_in": "infrared", "gruneisen_parameter": null, "slope_cm-1_per_GPa": null, "kinetic_energy_and_motion": "Cs 76%, Br 21%"}, {"frequency_cm-1": 37, "symmetry": "B2g", "allowed_in": "Raman", "gruneisen_parameter": null, "slope_cm-1_per_GPa": null, "kinetic_energy_and_motion": "Cs 55%, Br 41%"}, {"frequency_cm-1": 38, "symmetry": "Au", "allowed_in": "neither Raman nor infrared", "gruneisen_parameter": null, "slope_cm-1_per_GPa": null, "kinetic_energy_and_motion": "Cs 53%, Br 44%"}, {"frequency_cm-1": 39, "symmetry": "Au", "allowed_in": "neither Raman nor infrared", "gruneisen_parameter": null, "slope_cm-1_per_GPa": null, "kinetic_energy_and_motion": "Br 86%; turns CuBr₄ groups"}, {"frequency_cm-1": 39, "symmetry": "B3g", "allowed_in": "Raman", "gruneisen_parameter": null, "slope_cm-1_per_GPa": null, "kinetic_energy_and_motion": "Cs 71%, Br 25%"}, {"frequency_cm-1": 41, "symmetry": "Ag", "allowed_in": "Raman", "gruneisen_parameter": null, "slope_cm-1_per_GPa": null, "kinetic_energy_and_motion": "Cs 50%, Br 41%"}, {"frequency_cm-1": 43, "symmetry": "B2u", "allowed_in": "infrared", "gruneisen_parameter": null, "slope_cm-1_per_GPa": null, "kinetic_energy_and_motion": "Cs 53%, Br 46%"}, {"frequency_cm-1": 44, "symmetry": "B2g", "allowed_in": "Raman", "gruneisen_parameter": null, "slope_cm-1_per_GPa": null, "kinetic_energy_and_motion": "Cs 67%, Br 25%"}, {"frequency_cm-1": 47, "symmetry": "B1g", "allowed_in": "Raman", "gruneisen_parameter": null, "slope_cm-1_per_GPa": null, "kinetic_energy_and_motion": "Br 76%, Cs 23%; turns CuBr₄ groups"}, {"frequency_cm-1": 47, "symmetry": "B3u", "allowed_in": "infrared", "gruneisen_parameter": null, "slope_cm-1_per_GPa": null, "kinetic_energy_and_motion": "Cs 79%, Br 20%"}, {"frequency_cm-1": 49, "symmetry": "B1u", "allowed_in": "infrared", "gruneisen_parameter": null, "slope_cm-1_per_GPa": null, "kinetic_energy_and_motion": "Cs 50%, Br 48%"}, {"frequency_cm-1": 50, "symmetry": "Ag", "allowed_in": "Raman", "gruneisen_parameter": null, "slope_cm-1_per_GPa": null, "kinetic_energy_and_motion": "Br 57%, Cs 42%"}, {"frequency_cm-1": 52, "symmetry": "Ag", "allowed_in": "Raman", "gruneisen_parameter": 2.5, "slope_cm-1_per_GPa": 9.0, "kinetic_energy_and_motion": "Cs 84%"}, {"frequency_cm-1": 54, "symmetry": "B1u", "allowed_in": "infrared", "gruneisen_parameter": 2.0, "slope_cm-1_per_GPa": 7.3, "kinetic_energy_and_motion": "Cs 83%"}, {"frequency_cm-1": 54, "symmetry": "B3g", "allowed_in": "Raman", "gruneisen_parameter": 1.5, "slope_cm-1_per_GPa": 5.4, "kinetic_energy_and_motion": "Br 64%, Cs 33%"}, {"frequency_cm-1": 54, "symmetry": "Au", "allowed_in": "neither Raman nor infrared", "gruneisen_parameter": 1.6, "slope_cm-1_per_GPa": 5.9, "kinetic_energy_and_motion": "Br 65%, Cs 31%"}, {"frequency_cm-1": 55, "symmetry": "B2u", "allowed_in": "infrared", "gruneisen_parameter": 1.9, "slope_cm-1_per_GPa": 6.8, "kinetic_energy_and_motion": "Br 76%, Cs 21%; turns CuBr₄ groups"}, {"frequency_cm-1": 55, "symmetry": "B2g", "allowed_in": "Raman", "gruneisen_parameter": 2.0, "slope_cm-1_per_GPa": 7.3, "kinetic_energy_and_motion": "Br 78%; shifts CuBr₄ groups"}, {"frequency_cm-1": 56, "symmetry": "B1g", "allowed_in": "Raman", "gruneisen_parameter": 1.9, "slope_cm-1_per_GPa": 7.0, "kinetic_energy_and_motion": "Br 50%, Cs 48%"}, {"frequency_cm-1": 56, "symmetry": "B3u", "allowed_in": "infrared", "gruneisen_parameter": 1.4, "slope_cm-1_per_GPa": 5.3, "kinetic_energy_and_motion": "Cs 43%, Br 36%, Cu 21%"}, {"frequency_cm-1": 58, "symmetry": "B3u", "allowed_in": "infrared", "gruneisen_parameter": 2.5, "slope_cm-1_per_GPa": 9.7, "kinetic_energy_and_motion": "Cs 53%, Br 41%"}, {"frequency_cm-1": 61, "symmetry": "B2g", "allowed_in": "Raman", "gruneisen_parameter": 2.3, "slope_cm-1_per_GPa": 9.4, "kinetic_energy_and_motion": "Cs 44%, Br 38%, Cu 18%"}, {"frequency_cm-1": 63, "symmetry": "B1u", "allowed_in": "infrared", "gruneisen_parameter": 1.9, "slope_cm-1_per_GPa": 7.9, "kinetic_energy_and_motion": "Br 54%, Cs 46%"}, {"frequency_cm-1": 65, "symmetry": "Ag", "allowed_in": "Raman", "gruneisen_parameter": 2.2, "slope_cm-1_per_GPa": 9.6, "kinetic_energy_and_motion": "Br 66%, Cs 24%"}, {"frequency_cm-1": 66, "symmetry": "B2g", "allowed_in": "Raman", "gruneisen_parameter": 1.6, "slope_cm-1_per_GPa": 7.2, "kinetic_energy_and_motion": "Cs 75%, Br 20%"}, {"frequency_cm-1": 71, "symmetry": "B1u", "allowed_in": "infrared", "gruneisen_parameter": 1.8, "slope_cm-1_per_GPa": 8.6, "kinetic_energy_and_motion": "Br 78%, Cs 21%"}, {"frequency_cm-1": 71, "symmetry": "B3u", "allowed_in": "infrared", "gruneisen_parameter": 2.3, "slope_cm-1_per_GPa": 11.0, "kinetic_energy_and_motion": "Br 75%, Cs 25%; turns CuBr₄ groups"}, {"frequency_cm-1": 71, "symmetry": "B1u", "allowed_in": "infrared", "gruneisen_parameter": 1.5, "slope_cm-1_per_GPa": 7.1, "kinetic_energy_and_motion": "Br 41%, Cs 39%, Cu 20%"}, {"frequency_cm-1": 73, "symmetry": "Ag", "allowed_in": "Raman", "gruneisen_parameter": 2.0, "slope_cm-1_per_GPa": 9.8, "kinetic_energy_and_motion": "Cs 48%, Br 28%, Cu 24%"}, {"frequency_cm-1": 73, "symmetry": "B3u", "allowed_in": "infrared", "gruneisen_parameter": 1.4, "slope_cm-1_per_GPa": 6.9, "kinetic_energy_and_motion": "Br 50%, Cs 29%, Cu 20%; bends CuBr₄ groups"}, {"frequency_cm-1": 75, "symmetry": "B2g", "allowed_in": "Raman", "gruneisen_parameter": 2.5, "slope_cm-1_per_GPa": 12.4, "kinetic_energy_and_motion": "Br 56%, Cs 42%"}, {"frequency_cm-1": 77, "symmetry": "B3u", "allowed_in": "infrared", "gruneisen_parameter": 1.8, "slope_cm-1_per_GPa": 9.2, "kinetic_energy_and_motion": "Br 46%, Cs 41%"}, {"frequency_cm-1": 80, "symmetry": "B1u", "allowed_in": "infrared", "gruneisen_parameter": 2.3, "slope_cm-1_per_GPa": 12.3, "kinetic_energy_and_motion": "Br 53%, Cs 39%"}, {"frequency_cm-1": 82, "symmetry": "B2u", "allowed_in": "infrared", "gruneisen_parameter": 0.6, "slope_cm-1_per_GPa": 3.1, "kinetic_energy_and_motion": "Br 93%; bends CuBr₄ groups"}, {"frequency_cm-1": 83, "symmetry": "B1g", "allowed_in": "Raman", "gruneisen_parameter": 0.2, "slope_cm-1_per_GPa": 1.0, "kinetic_energy_and_motion": "Br 89%; bends CuBr₄ groups"}, {"frequency_cm-1": 83, "symmetry": "B2g", "allowed_in": "Raman", "gruneisen_parameter": 1.4, "slope_cm-1_per_GPa": 7.7, "kinetic_energy_and_motion": "Br 75%; bends CuBr₄ groups"}, {"frequency_cm-1": 84, "symmetry": "Au", "allowed_in": "neither Raman nor infrared", "gruneisen_parameter": 0.5, "slope_cm-1_per_GPa": 3.0, "kinetic_energy_and_motion": "Br 93%; bends CuBr₄ groups"}, {"frequency_cm-1": 85, "symmetry": "Ag", "allowed_in": "Raman", "gruneisen_parameter": 1.3, "slope_cm-1_per_GPa": 7.3, "kinetic_energy_and_motion": "Br 66%, Cs 18%, Cu 16%; bends CuBr₄ groups"}, {"frequency_cm-1": 86, "symmetry": "B3g", "allowed_in": "Raman", "gruneisen_parameter": 0.5, "slope_cm-1_per_GPa": 2.6, "kinetic_energy_and_motion": "Br 84%; bends CuBr₄ groups"}, {"frequency_cm-1": 86, "symmetry": "Ag", "allowed_in": "Raman", "gruneisen_parameter": 1.7, "slope_cm-1_per_GPa": 9.6, "kinetic_energy_and_motion": "Br 62%, Cs 31%"}, {"frequency_cm-1": 86, "symmetry": "Au", "allowed_in": "neither Raman nor infrared", "gruneisen_parameter": 0.8, "slope_cm-1_per_GPa": 4.6, "kinetic_energy_and_motion": "Br 84%; bends CuBr₄ groups"}, {"frequency_cm-1": 87, "symmetry": "B2u", "allowed_in": "infrared", "gruneisen_parameter": 0.6, "slope_cm-1_per_GPa": 3.3, "kinetic_energy_and_motion": "Br 88%; bends CuBr₄ groups"}, {"frequency_cm-1": 87, "symmetry": "B1g", "allowed_in": "Raman", "gruneisen_parameter": 0.8, "slope_cm-1_per_GPa": 4.8, "kinetic_energy_and_motion": "Br 92%; bends CuBr₄ groups"}, {"frequency_cm-1": 88, "symmetry": "B1u", "allowed_in": "infrared", "gruneisen_parameter": 0.8, "slope_cm-1_per_GPa": 4.7, "kinetic_energy_and_motion": "Br 53%, Cu 29%, Cs 18%; bends CuBr₄ groups"}, {"frequency_cm-1": 88, "symmetry": "B3g", "allowed_in": "Raman", "gruneisen_parameter": 1.0, "slope_cm-1_per_GPa": 6.0, "kinetic_energy_and_motion": "Br 95%; bends CuBr₄ groups"}, {"frequency_cm-1": 90, "symmetry": "B3u", "allowed_in": "infrared", "gruneisen_parameter": 1.1, "slope_cm-1_per_GPa": 6.5, "kinetic_energy_and_motion": "Br 66%, Cu 18%, Cs 16%; bends CuBr₄ groups"}, {"frequency_cm-1": 92, "symmetry": "B2g", "allowed_in": "Raman", "gruneisen_parameter": 1.2, "slope_cm-1_per_GPa": 7.6, "kinetic_energy_and_motion": "Br 48%, Cs 35%, Cu 18%; bends CuBr₄ groups"}, {"frequency_cm-1": 96, "symmetry": "B2g", "allowed_in": "Raman", "gruneisen_parameter": 0.8, "slope_cm-1_per_GPa": 5.1, "kinetic_energy_and_motion": "Br 80%; bends CuBr₄ groups"}, {"frequency_cm-1": 98, "symmetry": "B3u", "allowed_in": "infrared", "gruneisen_parameter": 1.1, "slope_cm-1_per_GPa": 7.1, "kinetic_energy_and_motion": "Br 72%, Cs 20%; bends CuBr₄ groups"}, {"frequency_cm-1": 98, "symmetry": "Ag", "allowed_in": "Raman", "gruneisen_parameter": 0.9, "slope_cm-1_per_GPa": 6.2, "kinetic_energy_and_motion": "Br 78%; bends CuBr₄ groups"}, {"frequency_cm-1": 99, "symmetry": "B1u", "allowed_in": "infrared", "gruneisen_parameter": 1.1, "slope_cm-1_per_GPa": 7.3, "kinetic_energy_and_motion": "Br 75%, Cs 18%; bends CuBr₄ groups"}, {"frequency_cm-1": 164, "symmetry": "Ag", "allowed_in": "Raman", "gruneisen_parameter": 0.6, "slope_cm-1_per_GPa": 7.0, "kinetic_energy_and_motion": "Br 75%, Cu 25%; stretches Cu–Br antisymmetrically"}, {"frequency_cm-1": 166, "symmetry": "B2g", "allowed_in": "Raman", "gruneisen_parameter": 0.5, "slope_cm-1_per_GPa": 5.9, "kinetic_energy_and_motion": "Br 77%, Cu 23%; stretches Cu–Br"}, {"frequency_cm-1": 167, "symmetry": "B3u", "allowed_in": "infrared", "gruneisen_parameter": 0.5, "slope_cm-1_per_GPa": 5.7, "kinetic_energy_and_motion": "Br 81%, Cu 19%; stretches Cu–Br"}, {"frequency_cm-1": 168, "symmetry": "B1u", "allowed_in": "infrared", "gruneisen_parameter": 0.5, "slope_cm-1_per_GPa": 6.0, "kinetic_energy_and_motion": "Br 78%, Cu 22%; stretches Cu–Br"}, {"frequency_cm-1": 188, "symmetry": "Ag", "allowed_in": "Raman", "gruneisen_parameter": 0.86, "slope_cm-1_per_GPa": 10.8, "kinetic_energy_and_motion": "Br 88%; stretches Cu–Br"}, {"frequency_cm-1": 189, "symmetry": "B1u", "allowed_in": "infrared", "gruneisen_parameter": 0.89, "slope_cm-1_per_GPa": 11.2, "kinetic_energy_and_motion": "Br 85%; stretches Cu–Br"}, {"frequency_cm-1": 189, "symmetry": "B2g", "allowed_in": "Raman", "gruneisen_parameter": 0.88, "slope_cm-1_per_GPa": 11.1, "kinetic_energy_and_motion": "Br 84%, Cu 15%; stretches Cu–Br"}, {"frequency_cm-1": 190, "symmetry": "B3u", "allowed_in": "infrared", "gruneisen_parameter": 0.88, "slope_cm-1_per_GPa": 11.2, "kinetic_energy_and_motion": "Br 83%, Cu 17%; stretches Cu–Br"}, {"frequency_cm-1": 223, "symmetry": "Ag", "allowed_in": "Raman", "gruneisen_parameter": 0.5, "slope_cm-1_per_GPa": 7.5, "kinetic_energy_and_motion": "Cu 68%, Br 32%; stretches Cu–Br antisymmetrically"}, {"frequency_cm-1": 223, "symmetry": "B2g", "allowed_in": "Raman", "gruneisen_parameter": 0.49, "slope_cm-1_per_GPa": 7.3, "kinetic_energy_and_motion": "Cu 67%, Br 32%; stretches Cu–Br antisymmetrically"}, {"frequency_cm-1": 225, "symmetry": "B1u", "allowed_in": "infrared", "gruneisen_parameter": 0.51, "slope_cm-1_per_GPa": 7.7, "kinetic_energy_and_motion": "Cu 68%, Br 32%; stretches Cu–Br antisymmetrically"}, {"frequency_cm-1": 227, "symmetry": "B3u", "allowed_in": "infrared", "gruneisen_parameter": 0.5, "slope_cm-1_per_GPa": 7.5, "kinetic_energy_and_motion": "Cu 67%, Br 33%; stretches Cu–Br antisymmetrically"}, {"frequency_cm-1": 235, "symmetry": "B1g", "allowed_in": "Raman", "gruneisen_parameter": 0.47, "slope_cm-1_per_GPa": 7.4, "kinetic_energy_and_motion": "Cu 69%, Br 31%; stretches Cu–Br antisymmetrically"}, {"frequency_cm-1": 236, "symmetry": "Au", "allowed_in": "neither Raman nor infrared", "gruneisen_parameter": 0.48, "slope_cm-1_per_GPa": 7.6, "kinetic_energy_and_motion": "Cu 70%, Br 30%; stretches Cu–Br antisymmetrically"}, {"frequency_cm-1": 237, "symmetry": "B3g", "allowed_in": "Raman", "gruneisen_parameter": 0.48, "slope_cm-1_per_GPa": 7.7, "kinetic_energy_and_motion": "Cu 69%, Br 31%; stretches Cu–Br antisymmetrically"}, {"frequency_cm-1": 237, "symmetry": "B2u", "allowed_in": "infrared", "gruneisen_parameter": 0.49, "slope_cm-1_per_GPa": 7.7, "kinetic_energy_and_motion": "Cu 69%, Br 31%; stretches Cu–Br antisymmetrically"}], "bulk_modulus_GPa": 15, "percent_change_of_axes_for_1_percent_of_volume": {"a": 0.33, "b": 0.36, "c": 0.31}}, "structure": {"cell": {"a": 10.092, "b": 7.846, "c": 12.761}, "sites": [["Cs", "4c", 0.0069, 0.25, 0.1658], ["Cs", "4c", 0.1267, 0.25, 0.6077], ["Cu", "4c", 0.2299, 0.25, 0.9197], ["Br", "4c", -0.0023, 0.25, 0.8799], ["Br", "4c", 0.3474, 0.25, 0.0816], ["Br", "8d", 0.203, 0.0183, 0.3554]], "relaxed_in": "r²SCAN+rVV10", "starting_structure": "a measured one from the Crystallography Open Database"}, "ground_state": {"method": "r²SCAN+rVV10", "program": "dft", "energy_above_hull_meV_per_atom": 11, "magnetic_order": "antiferromagnetic"}, "notes_on_the_results": {"notes": ["Those differ slightly, which adds to the error of any difference between the runs, and can by itself fail a check.", "The lowest frequency is too near zero to tell whether the crystal would distort, since for such a vibration a real one under 20 cm⁻¹ can't be told from an imaginary one.", "A separate calculation of its harmonic spectrum, by frozen waves, found no imaginary mode at its own wavevectors."]}, "run_times": {"this_property": ["r²SCAN+rVV10 relaxation in a fixed cell, 9 runs (56 atoms, 24 k-points, spin-polarised): from 2.3 min (3 steps) to 4.0 min (5 steps) on 16 vCPUs (AMD EPYC), summing to 27 min.", "r²SCAN+rVV10 finite-difference Γ-point phonons with their ground state (56 atoms, 24 k-points, spin-polarised): 33 min on 16 vCPUs (AMD EPYC).", "r²SCAN+rVV10 finite-difference Γ-point phonons with their ground state, 2 runs (56 atoms, 24 k-points, spin-polarised): 10 to 11 h each on 16 vCPUs (AMD EPYC).", "Together these used 347 vCPU-hours."]}}